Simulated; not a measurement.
{"title": "The residual resistivity of Al3Zr (D023) with a long-range order of 0.00", "composition, at.%": {"Zr": 25.0, "Al": 75.0}, "the perfect crystal": "Al3Zr (D023), I4/mmm (139)", "series": ["The residual resistivity of Al3Zr (D023) as it loses its order", "The residual resistivity of aluminides with a long-range order of about 0"], "method": "The Kubo–Greenwood formula, summed by our own script on the levels and velocities of plane-wave PAW DFT in VASP 6.6.1, in r²SCAN, PBEsol and LDA, all on structures that PBEsol relaxed at 400 eV on 2×2×2 k-points. Each method has one self-consistent run on each cell, on 8 other inequivalent k-points, at 400 eV, with a Gaussian smearing of 0.1 eV and the PBE PAW datasets Al and Zr_sv. The runs have no spin, and no moments were tried. A periodic cell conducts perfectly by itself, so each one's conductivity, as a mean over directions, was summed with an added scattering rate η of 0.1 to 0.5 eV (a Lorentzian's half width), and fitted to 1/(ρ + aη) + cη. The result is the cells' mean ρ, and the extrapolation is our own. The atoms are at rest, so it leaves out phonons, as well as grain boundaries, surfaces, spin–orbit coupling and localisation beyond the cell.", "structures found by": "Three supercells of different shapes each had 52 Zr and 156 Al sites. In each, 39 random atoms of each element swapped places. The long-range order is 1 less the shares of each element's sites that hold the other, so that 0 is random. Each cell was shaken and relaxed on the learned potential PET-MAD, and PBEsol then relaxed its atoms and its cell. The disorder is frozen in, and wasn't annealed. We didn't calculate whether the crystal would hold so much, or would hold it in this form, so a real film may instead have other defects, clusters or a second phase.", "our tests": "We compared about 680 of our results with about 3 defects for each 100 sites, in PBEsol, with the dilute limit by another method and program, which they needn't match exactly. In hosts with ample carriers, about 530 defects with no spin gave a median of 0.99 times that limit, with four fifths between 0.78 and 1.22 times, and all between 0.3 and 2.5. Another 70 weak scatterers, whose limit is under 5 µΩ·cm, gave 0.8 to 2.3 times, and 34 that were run with spin 0.2 to 1.9. In semimetals and other hosts with few carriers, 46 gave 0.1 to 3.3 times. That leaves out the cases that we call unresolved and ten whose guests lay in another place, and no larger amount was compared. The functionals share these errors, so their spread is no bound on them.", "lab check": "This method narrowly passed its lab check on crystals. r²SCAN (or PBEsol, for three with moments) was off by a factor of 1.32 on average, where our limit for passing is 1.35, against the measured residual resistivities of 21 crystals with 2 to 26% of vacancies or solutes. It gave 0.6 to 1.3 times the measured value, but 3.5 times for one nitride whose perfect crystal is unstable. It put in the right order all ten pairs that differ only in amount, and whose measured values differ by over 20%. None had interstitials or exchanged atoms, and none was of NiAl, TiN, Ru, Mo, Rh or Ir.", "doubts": ["Some of these results are doubtful; see the notes after them."], "results": {"r²SCAN": {"the residual resistivity, in µΩ·cm": 134, "the same from each cell alone, µΩ·cm": [113, 152, 136], "the same from η of 0.2 to 0.6 eV, µΩ·cm": 133, "states at the Fermi level, per eV and atom": 0.48, "the perfect crystal's states there": 0.24, "energy over the perfect crystal, eV per atom": 0.309}, "PBEsol": {"the residual resistivity, in µΩ·cm": 130, "the same from each cell alone, µΩ·cm": [108, 148, 133], "the same from η of 0.2 to 0.6 eV, µΩ·cm": 129, "states at the Fermi level, per eV and atom": 0.52, "the perfect crystal's states there": 0.26, "energy over the perfect crystal, eV per atom": 0.292}, "LDA": {"the residual resistivity, in µΩ·cm": 129, "the same from each cell alone, µΩ·cm": [107, 148, 133], "the same from η of 0.2 to 0.6 eV, µΩ·cm": 128, "states at the Fermi level, per eV and atom": 0.52, "the perfect crystal's states there": 0.26, "energy over the perfect crystal, eV per atom": 0.299}}, "the methods' range, as % of their mean": 4, "each element's rough share of the states at the Fermi level within the atoms' spheres, in r²SCAN, %": {"Zr": 73, "Al": 27}, "the relaxed cells, in PBEsol": {"density, g/cm³": 4.0, "the perfect crystal's density, g/cm³": 4.19, "swelling over the perfect crystal with as many sites, % by volume (unsure by 0.5 points or more)": 4.8, "the largest principal strain of any cell against the perfect crystal, at equal volumes, % (unsure by up to 2 points)": 10.8, "rms move of the atoms from their sites, Å": 0.54, "shortest and typical distance from an atom of the first element to the nearest of the second, Å": {"Zr–Zr": [2.75, 3.05], "Zr–Al": [2.7, 2.82], "Al–Al": [2.47, 2.71]}}, "the first cell": {"vectors, Å": [[-8.383, -12.343, 0.011], [12.673, -8.294, 0.007], [-0.003, -0.014, 16.387]], "atoms, Å": [["Al", 0.19, -16.31, 2.19], ["Al", -0.1, -16.57, 14.39], ["Al", 2.16, -16.51, 16.07], ["Al", 0.19, -14.39, 4.24], ["Al", 0.11, -16.49, 6.22], ["Al", 0.12, -16.57, 10.27], ["Al", 2.04, -18.65, 10.34], ["Al", 2.24, -18.46, 6.26], ["Al", 4.36, -18.95, 11.91], ["Al", 2.01, -16.49, 12.22], ["Al", 2.23, -18.63, 14.1], ["Al", 4.35, -16.5, 1.97], ["Al", 4.4, -14.38, 4.15], ["Al", 4.2, -16.44, 10.49], ["Al", -4.15, -12.18, 2.16], ["Al", -2.22, -12.35, 16.37], ["Al", -4.2, -10.34, 16.27], ["Al", -1.9, -12.33, 4.09], ["Al", -4.09, -10.23, 4.19], ["Al", -4.02, -12.36, 5.97], ["Al", -1.96, -14.55, 6.04], ["Al", 0.11, -14.48, 8.26], ["Al", -2.0, -12.6, 8.14], ["Al", 0.12, -14.47, 12.27], ["Al", -1.93, -12.37, 12.22], ["Al", -1.76, -14.31, 2.16], ["Al", 0.14, -12.35, 2.1], ["Al", 0.05, -12.34, 14.24], ["Al", -0.15, -10.33, 0.01], ["Al", 2.22, -12.42, 4.1], ["Al", 0.06, -10.37, 4.04], ["Al", 0.07, -12.47, 6.26], ["Al", 0.06, -12.44, 10.21], ["Al", 2.2, -14.26, 10.24], ["Al", 2.17, -14.29, 6.35], ["Al", 4.43, -14.4, 8.57], ["Al", 2.25, -12.21, 8.4], ["Al", 4.08, -14.23, 12.4], ["Al", 2.09, -12.24, 12.3], ["Al", 2.05, -14.44, 14.2], ["Al", 4.21, -12.23, 14.3], ["Al", 6.38, -12.34, 4.18], ["Al", 4.28, -10.39, 4.21], ["Al", 4.34, -12.43, 6.35], ["Al", 6.49, -14.44, 6.3], ["Al", 8.39, -14.43, 8.46], ["Al", 6.35, -12.44, 8.44], ["Al", -3.95, -5.91, 12.35], ["Al", 6.43, -12.15, 12.51], ["Al", 6.41, -14.5, 14.03], ["Al", 8.38, -12.24, 2.13], ["Al", 8.58, -12.18, 14.31], ["Al", -2.32, -3.96, 0.04], ["Al", 8.47, -10.19, 0.04], ["Al", -2.24, -4.1, 4.07], ["Al", 8.41, -10.31, 4.05], ["Al", 8.37, -12.5, 6.28], ["Al", 8.43, -12.34, 10.34], ["Al", -6.2, -10.89, 10.08], ["Al", -6.37, -10.2, 6.24], ["Al", -4.17, -10.56, 11.98], ["Al", 6.4, -17.17, 11.77], ["Al", -6.27, -10.43, 14.22], ["Al", -6.3, -10.25, 2.04], ["Al", -4.16, -8.28, 2.17], ["Al", -2.49, -8.2, 16.24], ["Al", 8.46, -14.39, 16.17], ["Al", -2.02, -8.32, 4.08], ["Al", -4.2, -6.19, 4.18], ["Al", -4.11, -8.31, 6.23], ["Al", -4.1, -8.21, 10.42], ["Al", -1.97, -10.46, 10.15], ["Al", 0.15, -10.3, 8.31], ["Al", 0.0, -10.31, 12.23], ["Al", -1.94, -8.25, 12.03], ["Al", -2.18, -10.41, 14.31], ["Al", -2.14, -10.29, 2.0], ["Al", -0.16, -8.28, 1.97], ["Al", 1.95, -8.32, 4.08], ["Al", -0.09, -6.3, 4.15], ["Al", 0.11, -8.23, 6.25], ["Al", 0.18, -8.19, 10.21], ["Al", 2.24, -10.17, 10.37], ["Al", 4.31, -10.27, 8.24], ["Al", 2.27, -8.31, 8.16], ["Al", 2.0, -10.23, 14.31], ["Al", 2.1, -10.27, 2.03], ["Al", 4.11, -8.36, 2.14], ["Al", 4.15, -8.01, 14.39], ["Al", 6.35, -8.03, 0.23], ["Al", 4.15, -6.33, 0.17], ["Al", 6.27, -8.52, 4.19], ["Al", 3.99, -6.62, 4.15], ["Al", 4.31, -8.47, 6.21], ["Al", 6.43, -10.17, 10.32], ["Al", 6.43, -10.44, 6.29], ["Al", 8.41, -10.42, 8.29], ["Al", 8.52, -10.23, 12.28], ["Al", 6.42, -8.08, 12.35], ["Al", 6.5, -10.01, 14.41], ["Al", 6.38, -10.22, 2.04], ["Al", 8.45, -8.23, 2.02], ["Al", 8.53, -8.21, 14.28], ["Al", 10.55, -8.27, 16.31], ["Al", 8.55, -6.3, 16.23], ["Al", 8.54, -6.05, 4.17], ["Al", 8.43, -8.21, 6.1], ["Al", 8.5, -8.26, 10.33], ["Al", 10.56, -10.4, 10.22], ["Al", -0.03, -2.21, 7.93], ["Al", 10.42, -8.33, 8.22], ["Al", -0.01, -2.18, 12.13], ["Al", 10.61, -8.42, 12.24], ["Al", 10.55, -10.29, 14.37], ["Al", 10.51, -10.29, 2.1], ["Al", -2.01, -6.06, 10.29], ["Al", -2.16, -6.22, 6.12], ["Al", 0.09, -6.16, 8.16], ["Al", -2.11, -3.94, 12.3], ["Al", -2.27, -6.14, 14.28], ["Al", -2.22, -6.21, 2.16], ["Al", -0.16, -4.12, 2.16], ["Al", -0.02, -3.83, 14.4], ["Al", 0.03, -2.12, 0.1], ["Al", 1.85, -4.27, 4.06], ["Al", -0.18, -4.24, 6.07], ["Al", 0.06, -4.12, 10.12], ["Al", 2.12, -6.15, 10.2], ["Al", 2.02, -6.26, 6.12], ["Al", 4.24, -6.25, 8.01], ["Al", 2.17, -4.26, 8.01], ["Al", 4.18, -6.11, 12.4], ["Al", 2.11, -4.09, 12.11], ["Al", 1.85, -6.32, 2.15], ["Al", 4.15, -4.38, 2.48], ["Al", 4.42, -4.18, 14.62], ["Al", -1.86, -16.46, 3.97], ["Al", -3.94, -14.35, 3.92], ["Al", 4.12, -4.17, 10.15], ["Al", 6.37, -6.01, 10.27], ["Al", 8.46, -6.1, 8.15], ["Al", 6.31, -4.26, 7.98], ["Al", 8.45, -6.21, 12.34], ["Al", 6.3, -4.32, 12.44], ["Al", 6.33, -6.24, 14.48], ["Al", 6.18, -6.41, 2.55], ["Al", -6.34, -12.23, 4.28], ["Al", 4.26, -18.48, 4.09], ["Al", 12.38, -8.2, 6.19], ["Al", 0.02, -0.37, 10.03], ["Al", 2.07, -2.22, 9.98], ["Al", 2.26, -2.33, 5.85], ["Al", -4.2, -14.72, 12.34], ["Al", -6.26, -12.69, 12.16], ["Al", 2.35, -2.31, 14.51], ["Al", 2.1, -2.01, 2.28], ["Zr", 0.03, -14.41, 16.32], ["Zr", 2.29, -16.38, 4.3], ["Zr", 4.18, -18.7, 8.48], ["Zr", 2.21, -16.46, 8.36], ["Zr", 2.09, -18.39, 1.94], ["Zr", 4.42, -16.66, 13.73], ["Zr", 6.58, -16.51, 16.27], ["Zr", 4.25, -14.52, 16.02], ["Zr", 6.42, -16.54, 4.19], ["Zr", 4.33, -16.29, 6.36], ["Zr", -4.22, -12.37, 14.15], ["Zr", -4.04, -12.75, 10.3], ["Zr", -1.96, -14.76, 10.34], ["Zr", -2.07, -14.4, 14.21], ["Zr", 2.09, -12.24, 16.32], ["Zr", 2.29, -14.44, 2.06], ["Zr", 4.36, -12.27, 2.05], ["Zr", 6.52, -12.33, 16.22], ["Zr", 4.3, -10.11, 16.28], ["Zr", 4.32, -12.18, 10.46], ["Zr", 6.44, -14.52, 10.88], ["Zr", 6.45, -14.39, 2.04], ["Zr", -4.08, -10.54, 8.23], ["Zr", 6.47, -16.56, 8.46], ["Zr", -4.25, -8.38, 13.75], ["Zr", -1.82, -10.33, 6.17], ["Zr", -2.06, -8.14, 8.37], ["Zr", -0.35, -8.32, 14.36], ["Zr", 1.93, -8.2, 16.36], ["Zr", -0.36, -6.01, 0.01], ["Zr", 2.1, -10.42, 6.13], ["Zr", 4.33, -10.11, 12.53], ["Zr", 2.0, -8.12, 12.42], ["Zr", 4.33, -8.1, 10.25], ["Zr", 6.5, -8.16, 8.2], ["Zr", 10.43, -8.11, 4.1], ["Zr", 10.35, -10.43, 6.16], ["Zr", -2.14, -4.21, 8.25], ["Zr", -0.06, -5.95, 12.37], ["Zr", 2.24, -4.18, 0.31], ["Zr", -0.05, -2.04, 4.21], ["Zr", 2.05, -5.82, 14.37], ["Zr", 6.34, -4.5, 0.46], ["Zr", -3.98, -14.5, 0.48], ["Zr", 4.24, -4.34, 5.73], ["Zr", 6.31, -6.29, 5.9], ["Zr", 4.24, -20.6, 2.01], ["Zr", 0.1, -0.22, 14.2], ["Zr", -6.17, -12.41, 0.11], ["Zr", 4.23, -18.49, 16.2], ["Zr", -4.16, -14.59, 7.93], ["Zr", -6.37, -12.58, 7.79]]}, "notes_on_the_results": {"doubts": ["In the relaxation up to 59% of a cell's atoms on sites moved by over 0.6 Å, so the lattice has partly rebuilt itself, and the name says only how it began.", "A cell changed its shape by 11%, which a film's surroundings might not allow."]}, "run_times": ["relaxations with the learned potential PET-MAD, and not DFT, 4 runs (208 atoms): 41 to 455 s each on 4 vCPUs (AMD EPYC).", "PBEsol relaxation, in VASP, 5 runs (208 atoms): 794 to 6,872 s each on 32 vCPUs (AMD EPYC).", "r²SCAN single point with optical matrix elements, in VASP, 6 runs (208 atoms): 1,958 to 3,441 s each on 32 vCPUs (AMD EPYC, Intel Xeon).", "PBEsol single point with optical matrix elements, in VASP, 6 runs (208 atoms): 833 to 2,278 s each on 32 vCPUs (AMD EPYC, Intel Xeon).", "LDA single point with optical matrix elements, in VASP, 6 runs (208 atoms): 992 to 1,739 s each on 32 vCPUs (AMD EPYC)."]}